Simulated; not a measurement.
{"formula": "AcMnTeO6", "space_group": "Cc", "property": "a calculation that gave no result", "of": {"calculation": "magnetocrystalline anisotropy", "settings": {"functional": "r2SCAN", "self-consistent": false}}, "method": {"name": "magnetocrystalline anisotropy, for the crystal as relaxed in r²SCAN+U (U = 1.7 eV on Mn)", "program": "dft"}, "notes": ["The remaining notes are on the crystal's structure and ground state.", "In our tests on oxides, the gap in r²SCAN with a U missed measured ones by 0.5 eV on average, and was about as often too wide as too narrow.", "r²SCAN+U can choose the wrong magnetic order, or give one to a crystal that really has none."], "caution": "The crystal's structure or ground state is in some doubt; see the notes after the results.", "structure": {"cell": {"a": 5.166, "b": 9.216, "c": 10.743, "beta": 91.03}, "sites": [["Mn", "4a", 0, 0.1645, 0], ["Ac", "4a", 0.0026, 0.4982, 0.7503], ["Te", "4a", 0.4969, 0.3325, 0.9994], ["O", "4a", 0.1126, 0.0232, 0.3869], ["O", "4a", 0.1756, 0.316, 0.4051], ["O", "4a", 0.183, 0.3046, 0.8993], ["O", "4a", 0.2864, 0.1798, 0.6096], ["O", "4a", 0.3098, 0.1918, 0.1009], ["O", "4a", 0.3677, 0.4959, 0.0938]], "relaxed_in": "r²SCAN+U (U = 1.7 eV on Mn)", "starting_structure": "a guess, made by putting other elements into another crystal's structure, and relaxing or resizing it with learned potentials"}, "ground_state": {"method": "r²SCAN+U", "program": "dft", "energy_above_hull_meV_per_atom": 0, "magnetic_order": "ferromagnetic", "kind_of_order_is_decided_in_this_method": false}, "notes_on_the_results": {"notes": ["The anisotropy is not settled, since second variation comes out unstable, and self-consistent runs alone aren't made for an order of so low a symmetry. The finest k-mesh has 75 points, with a smearing of 0.05 eV. An unstable response may be the method's fault, or the calculated collinear order may be no minimum.", "The remaining notes are on the crystal's structure and ground state.", "The magnetic order is undecided, since the lowest states are too close to rank with confidence."]}, "run_times": {"this_calculation": ["r²SCAN single point with force-theorem magnetic anisotropy, stopped by an error, 3 runs (18 atoms, 48 k-points, spin-polarised): 80 s to 1.9 min each on 16 vCPUs (Intel Xeon), summing to 4.9 min.", "r²SCAN single point (18 atoms, 48 k-points, spin-polarised): 2.1 min on 4 vCPUs (Intel Xeon).", "r²SCAN single point (18 atoms, 75 k-points, spin-polarised): 56 s on 16 vCPUs (Intel Xeon).", "pymatgen, Ewald sums of magnetic dipoles: 1 s on 4 vCPUs (AMD EPYC).", "Together these used 1.7 vCPU-hours."]}}